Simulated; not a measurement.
{"formula": "Ag3PO4", "space_group": "I-42m", "property": "Seebeck coefficient against doping and temperature", "of": {"carriers": "holes"}, "method": {"name": "Boltzmann equation at a constant relaxation time, on r²SCAN's bands with spin–orbit coupling", "program": "The DFT code and BoltzTraP2 26.3.1", "known_error": "In our tests on 18 doped crystals with gaps under 1 eV in r²SCAN, it missed 76 measured coefficients by 24 μV/K in the median, and nine in ten by under 100."}, "notes": ["BoltzTraP2 interpolated the bands from 135 k-points that symmetry leaves distinct, and misses further points near the edges by about 1 meV.", "The undoped values hang on the gap, and the coefficient above all on the assumption that electrons and holes have the same relaxation time. At 300 K they hold only for a perfect crystal, since a real one's defects can outnumber so few carriers.", "Each mass is that of one parabolic band with as many holes and the same conductivity or Seebeck coefficient. Those are of the holes alone, and count the undoped crystal's own among them.", "The values without an axis are for grains of all orientations side by side.", "While one sign of carrier conducts, the coefficient depends on how the relaxation time changes with energy, and not on its length. The second set of values has scattering in proportion to the density of states, which in doped crystals missed measurements by more, nearly always falling short, and sometimes had the wrong sign.", "Doping only moves the Fermi level in the static crystal's bands, which is crude at 10²¹ per cm³. Phonon drag and polarons are left out, and whether the crystal can be so doped or so heated isn't calculated.", "The remaining notes are on the crystal's structure and ground state.", "r²SCAN puts Cu's and Ag's filled d levels too high, so such a compound's gap is typically 0.8 to 1.5 eV too narrow, and can close."], "caution": "Some of these results are doubtful; see the notes after them.", "structure": {"cell": {"a": 4.874, "c": 9.634}, "sites": [["Ag", "2a", 0, 0, 0], ["Ag", "4d", 0, 0.5, 0.25], ["P", "2b", 0, 0, 0.5], ["O", "8i", 0.1831, 0.1831, 0.4074]], "relaxed_in": "r²SCAN", "starting_structure": "a calculated one from the Open Quantum Materials Database"}, "values": {"net_doping_per_cm3": [1e+18, 1e+19, 1e+20, 1e+21], "seebeck_coefficient_microvolt_per_K": {"300 K": [663, 466, 275, 114], "600 K": [-134, 422, 361, 174], "900 K": [-159, -83, 329, 206]}, "seebeck_coefficient_with_scattering_by_density_of_states_microvolt_per_K": {"300 K": [559, 378, 193, 76], "600 K": [-381, -324, 256, 128], "900 K": [-252, -274, -224, 140]}, "seebeck_coefficient_by_axis_microvolt_per_K": {"a": {"300 K": [670, 472, 282, 119], "600 K": [-65, 457, 366, 177], "900 K": [-117, -24, 349, 208]}, "c": {"300 K": [622, 426, 232, 57], "600 K": [-339, 157, 302, 121], "900 K": [-272, -266, 124, 176]}}, "conductivity_over_relaxation_time_1e18_per_ohm_m_s": {"300 K": [0.017, 0.17, 1.6, 15], "600 K": [0.12, 0.17, 1.4, 13], "900 K": [0.93, 0.78, 1.3, 11]}, "conductivity_over_relaxation_time_by_axis_1e18_per_ohm_m_s": {"a": {"300 K": [0.021, 0.21, 2.1, 20], "600 K": [0.13, 0.22, 1.9, 18], "900 K": [1.0, 0.89, 1.8, 16]}, "c": {"300 K": [0.0067, 0.067, 0.63, 3.8], "600 K": [0.09, 0.058, 0.37, 2.7], "900 K": [0.76, 0.57, 0.36, 2.1]}}, "undoped_seebeck_coefficient_microvolt_per_K": {"300 K": -415, "600 K": -219, "900 K": -165}, "undoped_seebeck_coefficient_with_scattering_by_density_of_states_microvolt_per_K": {"300 K": -707, "600 K": -362, "900 K": -250}, "undoped_seebeck_coefficient_by_axis_microvolt_per_K": {"a": {"300 K": -344, "600 K": -168, "900 K": -125}, "c": {"300 K": -602, "600 K": -357, "900 K": -271}}, "undoped_conductivity_over_relaxation_time_1e18_per_ohm_m_s": {"300 K": 0.00082, "600 K": 0.14, "900 K": 0.95}, "undoped_conductivity_over_relaxation_time_by_axis_1e18_per_ohm_m_s": {"a": {"300 K": 0.00089, "600 K": 0.15, "900 K": 1.0}, "c": {"300 K": 0.00068, "600 K": 0.11, "900 K": 0.78}}, "undoped_carriers_of_each_sign_per_cm3": {"300 K": 9400000000000000.0, "600 K": 1.7e+18, "900 K": 1.3e+19}, "fermi_level_below_the_valence_band_top_eV": {"300 K": [-0.13, -0.07, 0.0, 0.09], "600 K": [-0.28, -0.2, -0.08, 0.06], "900 K": [-0.34, -0.32, -0.18, 0.01]}, "conductivity_mass_in_electron_masses": {"300 K": [1.7, 1.7, 1.7, 1.9], "600 K": [2.0, 2.0, 2.0, 2.1], "900 K": [2.4, 2.4, 2.4, 2.5]}, "seebeck_mass_in_electron_masses": {"300 K": [3.7, 3.8, 3.9, 4.2], "600 K": [3.9, 3.9, 3.9, 3.8], "900 K": [3.5, 3.5, 3.5, 3.4]}, "highest_power_factor_over_relaxation_time_1e10_W_per_m_K2_s": {"300 K": 20, "600 K": 40, "900 K": 47}, "doping_at_that_power_factor_per_cm3": {"300 K": 7e+20, "600 K": 1e+21, "900 K": 1e+21}, "seebeck_coefficient_at_that_power_factor_microvolt_per_K": {"300 K": 138, "600 K": 174, "900 K": 206}, "gap_of_these_bands_eV": 0.42}, "ground_state": {"method": "r²SCAN", "program": "dft", "energy_above_hull_meV_per_atom": 35, "magnetic_order": "none"}, "notes_on_the_results": {"notes": ["The undoped crystal's own electrons and holes change the coefficient by 10 μV/K or more up to 10¹⁹ per cm³ at 600 K and up to 10²⁰ at 900 K, and the second set's often at heavier doping and lower temperature too. Those values, of which some even have their sign reversed, hang on the gap, and on giving electrons and holes the same relaxation time. r²SCAN usually makes a gap too narrow. HSE06 gives these bands a gap of 1.64 eV.", "The bands have a gap of 0.42 eV, against a gap of 0.45 eV without spin–orbit coupling.", "Within 0.3 eV of their top, the valence bands have maxima at a point near k = (0.54, 0, 0.01) (4 valleys, in one spin–orbit branch), at a point near k = (0.54, 0, 0.01) (4 valleys, in one spin–orbit branch, 0.04 eV lower) and at the zone-boundary point k = (0.5, 0.5, 0.5) (2 valleys, 0.23 eV lower). Here k is in the reciprocal axes of the conventional cell. Valleys with a barrier of under 15 meV between them count as one. Where the coupling parts the spins, a valley that is named for a point may lie beside it.", "The highest power factor is sought among the dopings of 10¹⁷ to 10²¹ per cm³ that give the coefficient the carriers' own sign, and leave the Fermi level within 0.5 eV of the gap. At 600 and 900 K it is still rising at one of those limits.", "The remaining notes are on the crystal's structure and ground state.", "The crystal lies 35 meV per atom above another structure of this formula, one built by analogy with a form of Ag₃VO₄, in space group C2/c.", "Another structure of this formula, a measured one (COD 1007043) in space group P-43n, lies 23 meV per atom below the crystal."]}, "run_times": {"this_property": ["r²SCAN+SOC single point with band energies, 2 runs (8 atoms, 147 k-points): 13 s (bands at 48 k-points) and 23 s (bands at 110 k-points) on 16 vCPUs (Intel Xeon).", "r²SCAN+SOC single point with band energies (8 atoms, 147 k-points, bands at 17 k-points): 21 s on 4 vCPUs (Intel Xeon).", "BoltzTraP2, band interpolation and Boltzmann transport (8 atoms, 12 bands, 135 irreducible k-points): 8 s on 4 vCPUs (AMD EPYC).", "BoltzTraP2, band interpolation and search for valleys (8 atoms, 12 bands, 135 irreducible k-points): 3 s on 4 vCPUs (AMD EPYC).", "Together these used 12 vCPU-minutes."]}}